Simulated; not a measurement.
{"material": "amorphous SiO₂/largely crystalline HfO₂ with an oxide layer of 75% Sm and 25% Zr", "family": "dipole layers between amorphous silica and largely crystalline hafnia", "design": {"dopant": "Zr", "codopant": "Sm", "share": 75}, "added_cations_1e14_per_cm2": {"Sm": 5.44, "Zr": 1.81}, "method": "Learned potentials made this structure. NEP89 quenched the two films, and PET-MAD relaxed them, and then, with every mass set to 25 u, melted the middle of the stack at 5000 K, held it at 3200 K for 4.5 ps, cooled it to 1400 K in 9 ps and then to 100 K, and relaxed it. r²SCAN in our DFT code at 500 eV (PAW, Γ point, dipole correction) then relaxed it for up to 12 steps, towards 0.12 eV/Å. Atoms tagged 0 stayed where the potentials put them, and those tagged 2 moved as one body. The undoped stacks' and crystalline oxides' values were calculated beforehand in our DFT code, with the same PAW files. A threshold shift is the vacuum step of a blank, which is the same stack with a layer of HfO₂, less this stack's. The learned potential is poor for open 4f shells, so it melted Y in place of Sm, and only the DFT relaxation tells the two apart. There Sm is trivalent, with its 4f electrons held in the core, so their levels are left out of the gap.", "check_against_measurements": "This method missed its check: for six elements, differences between mean shifts were 0.32 V off, where 0.25 was allowed and predicting no change gives 0.44. That supports a large change's direction, and not its size. The other quantities are unchecked. No measured shift was compared for Sm. No measured shift was compared for Zr.", "limits": "There is no silicon channel, gate metal or fixed charge, and the layer was put at the interface by hand. The potentials have no explicit long-range electrostatics. PET-MAD's energies favour large dipoles more than r²SCAN's do, so it probably exaggerates differences between layers. The slab's free faces can set its gap. The melt's height is fixed by an assumed volume for each oxide, which the added thickness mostly repeats.", "note": "This is one small glass. Its step scatters from glass to glass by 0.6 to 1.2 V, depending on the layer, so only the mean of many is a prediction. A state's shares are as our DFT code divides it among the atoms, and another division would give other shares.", "caution": "Some of these results are doubtful; see the notes after them.", "zero_of_the_shifts": "The blank only adds HfO₂ to HfO₂, which should shift nothing, yet its vacuum step lies 0.26 ± 0.05 V from that of the stack with no layer, for an unknown cause. So the zero of these shifts is unsure by about that much, and those from the blank were mostly more negative than the measured ones.", "threshold_shift_of_all_cells_V": {"mean": -0.406, "standard_error": 0.067, "cells": 128, "mean_from_the_stack_with_no_layer": -0.142}, "r2SCAN": {"vacuum_step_hafnia_less_silica_eV": -0.598, "slab_gap_eV": 4.216, "highest_filled_state_shares": {"O": 0.95, "Si": 0.01, "Hf": 0.02, "Sm": 0.02, "Zr": 0.01}, "lowest_empty_state_shares": {"O": 0.39, "Si": 0.0, "Hf": 0.6, "Sm": 0.0, "Zr": 0.0}, "threshold_shift_V": -0.318, "largest_force_left_eV_per_angstrom": 0.856, "dopants": {"Sm": {"effective_coordination_number": 5.07, "oxygen_bond_angstrom": 2.332, "share_of_its_oxygens_on_Si": 0.52, "share_of_its_oxygens_on_Hf": 0.44}, "Zr": {"effective_coordination_number": 5.6, "oxygen_bond_angstrom": 2.136, "share_of_its_oxygens_on_Si": 0.23, "share_of_its_oxygens_on_Hf": 0.62}}, "Si_O_Si_bridges": 41, "oxygens_on_one_Si": 14, "O_O_bonds": 0}, "structure_from_the_learned_potentials": {"cell_angstrom": [10.5, 10.5, 30.0], "elements": "O O O O O O O O O O Si O O Si O Si O Si Si Si O O Si O Si Si O O O O O O O O O Si Si Si Si O O O O Si Si Si Si O O O O O O Si O Si Si Si O Si Si O O O Si O O O O O O O O O Hf O O Hf O O O O Hf Hf O Hf Hf O O O O O O O Hf Hf Hf O O O Hf O O O O Hf O O O O O Hf Hf O O O O Hf O O O Hf Hf O O Hf Hf O O O Hf O Hf O O Hf Hf O Hf O Hf O O O Sm O O Sm O O O O Zr O O Sm Zr Sm O O O Sm O Sm O", "tags": "111111010110011001101100110001111110100000001100101011010100010101000000212212122222111121121111122112211112221212222211212122112222211111212211111111111111111111111", "positions_angstrom": [[1.686, 5.184, 11.732], [7.083, 6.666, 13.007], [9.484, 10.166, 11.245], [1.338, 0.497, 10.321], [9.649, 5.357, 11.452], [0.853, 1.009, 15.761], [4.453, 9.65, 7.092], [2.758, 2.2, 17.057], [8.537, 1.467, 6.643], [8.107, 7.26, 10.615], [3.216, 5.566, 12.127], [7.376, 3.233, 5.33], [0.946, 4.693, 7.332], [3.302, 2.803, 13.212], [5.587, 0.1, 10.845], [6.876, 3.673, 9.254], [5.668, 2.308, 6.855], [7.056, 7.722, 11.788], [1.322, 2.138, 10.664], [7.638, 4.477, 6.371], [7.519, 4.684, 10.321], [6.978, 2.126, 9.743], [7.037, 1.801, 6.115], [3.736, 7.984, 9.151], [1.626, 2.448, 15.93], [10.376, 10.296, 9.907], [4.227, 7.091, 6.744], [0.634, 2.072, 6.923], [2.06, 8.692, 7.225], [9.28, 9.92, 14.015], [3.863, 4.27, 12.837], [4.003, 5.868, 10.741], [7.873, 1.281, 12.823], [0.025, 2.544, 11.446], [0.516, 7.319, 12.789], [10.15, 5.696, 7.356], [1.954, 7.954, 13.45], [1.544, 3.213, 7.661], [5.978, 0.838, 9.502], [6.539, 0.26, 5.738], [0.088, 8.867, 9.058], [5.784, 6.479, 8.721], [7.687, 3.846, 7.869], [4.573, 2.698, 7.981], [6.899, 5.532, 14.196], [4.796, 7.006, 9.916], [0.469, 8.68, 7.476], [9.09, 5.178, 6.23], [5.611, 7.808, 11.056], [5.279, 3.87, 8.896], [8.169, 5.765, 15.225], [10.352, 9.984, 6.7], [2.634, 2.184, 11.75], [8.534, 10.317, 12.6], [9.738, 0.863, 8.83], [0.354, 5.71, 12.5], [5.798, 6.813, 7.113], [8.704, 5.816, 10.23], [4.536, 1.378, 8.937], [9.944, 0.983, 7.23], [3.575, 8.362, 7.562], [8.966, 2.536, 14.927], [6.461, 5.6, 6.284], [2.276, 2.819, 14.441], [6.073, 9.755, 6.955], [4.515, 1.745, 13.439], [9.519, 5.755, 8.849], [6.605, 8.215, 6.803], [3.15, 3.108, 7.32], [6.627, 10.364, 8.371], [1.504, 2.949, 9.249], [10.481, 7.232, 6.958], [4.707, 1.376, 22.852], [6.227, 8.224, 16.901], [1.205, 8.097, 24.242], [1.202, 9.351, 22.659], [6.294, 8.283, 19.98], [6.453, 5.512, 23.142], [9.289, 1.936, 17.548], [1.207, 6.625, 22.854], [6.453, 4.138, 24.612], [8.201, 9.353, 22.659], [9.954, 5.514, 23.142], [4.706, 2.845, 24.244], [3.134, 7.961, 20.636], [1.081, 3.986, 20.559], [10.154, 1.236, 19.286], [9.984, 5.363, 20.944], [8.204, 6.628, 22.852], [8.164, 0.379, 19.126], [9.682, 2.778, 20.522], [1.208, 4.1, 22.662], [9.028, 7.857, 19.756], [6.31, 0.08, 21.095], [2.844, 6.512, 19.241], [1.429, 9.294, 20.483], [3.195, 1.348, 18.8], [2.956, 1.698, 24.67], [2.954, 4.139, 24.62], [1.321, 10.486, 18.768], [8.211, 4.23, 20.472], [9.95, 1.699, 24.669], [2.956, 6.949, 24.67], [6.556, 5.276, 21.073], [4.014, 2.523, 20.1], [4.895, 4.19, 20.459], [3.749, 9.839, 15.916], [6.454, 9.389, 24.617], [8.205, 1.381, 22.843], [4.704, 6.628, 22.85], [2.92, 0.082, 20.974], [9.952, 0.263, 23.143], [7.127, 1.968, 18.028], [6.453, 6.947, 24.669], [9.954, 6.949, 24.668], [4.71, 9.352, 22.657], [4.702, 4.1, 22.661], [2.954, 0.263, 23.142], [7.154, 0.611, 16.151], [6.717, 3.119, 19.664], [1.203, 1.376, 22.859], [4.758, 9.329, 20.546], [4.706, 8.097, 24.242], [10.103, 10.352, 20.895], [2.955, 9.39, 24.611], [8.204, 2.847, 24.238], [9.404, 0.549, 15.804], [1.424, 2.361, 19.505], [8.204, 4.105, 22.656], [6.459, 1.696, 24.666], [8.204, 8.098, 24.243], [9.953, 4.141, 24.613], [6.457, 0.26, 23.141], [2.941, 5.069, 20.977], [3.279, 7.258, 17.442], [10.046, 6.464, 18.845], [7.931, 9.358, 20.438], [9.981, 9.285, 16.553], [1.204, 2.849, 24.246], [3.105, 6.807, 13.158], [2.955, 5.511, 23.146], [9.949, 9.39, 24.614], [1.155, 7.845, 19.019], [5.257, 1.381, 17.881], [1.926, 9.082, 16.884], [0.599, 3.629, 16.347], [10.038, 6.308, 16.87], [6.642, 2.24, 14.64], [4.577, 5.41, 18.9], [7.41, 9.153, 12.402], [7.091, 4.07, 13.488], [1.262, 5.243, 19.01], [9.192, 4.214, 16.435], [4.052, 9.872, 18.689], [5.525, 5.639, 14.99], [3.796, 0.179, 11.918], [5.338, 9.95, 16.937], [5.245, 6.402, 16.956], [10.384, 4.928, 13.799], [1.451, 8.031, 14.986], [8.797, 4.776, 18.572], [9.711, 7.606, 15.173], [7.161, 3.417, 16.622], [9.116, 3.279, 12.844], [2.469, 9.291, 12.772]]}, "structure_after_r2SCAN": {"cell_angstrom": [10.5, 10.5, 30.0], "elements": "O O O O O O O O O O Si O O Si O Si O Si Si Si O O Si O Si Si O O O O O O O O O Si Si Si Si O O O O Si Si Si Si O O O O O O Si O Si Si Si O Si Si O O O Si O O O O O O O O O Hf O O Hf O O O O Hf Hf O Hf Hf O O O O O O O Hf Hf Hf O O O Hf O O O O Hf O O O O O Hf Hf O O O O Hf O O O Hf Hf O O Hf Hf O O O Hf O Hf O O Hf Hf O Hf O Hf O O O Sm O O Sm O O O O Zr O O Sm Zr Sm O O O Sm O Sm O", "tags": "111111010110011001101100110001111110100000001100101011010100010101000000212212122222111121121111122112211112221212222211212122112222211111212211111111111111111111111", "positions_angstrom": [[1.717, 4.943, 11.804], [6.993, 6.362, 12.811], [9.421, 10.076, 11.151], [1.373, 0.427, 10.249], [9.707, 5.25, 11.404], [1.293, 0.951, 15.459], [4.453, 9.65, 7.092], [3.299, 2.165, 16.548], [8.537, 1.467, 6.643], [8.094, 7.197, 10.583], [3.243, 5.454, 12.026], [7.376, 3.233, 5.33], [0.946, 4.693, 7.332], [3.46, 2.763, 12.935], [5.673, -0.008, 10.791], [6.876, 3.673, 9.254], [5.668, 2.308, 6.855], [7.029, 7.574, 11.766], [1.359, 2.071, 10.6], [7.638, 4.477, 6.371], [7.565, 4.622, 10.344], [6.976, 2.13, 9.755], [7.037, 1.801, 6.115], [3.736, 7.984, 9.151], [1.991, 2.424, 15.622], [10.377, 10.279, 9.882], [4.227, 7.091, 6.744], [0.634, 2.072, 6.923], [2.06, 8.692, 7.225], [9.502, 9.879, 13.827], [4.084, 4.198, 12.559], [3.892, 5.834, 10.593], [7.77, 1.056, 12.762], [0.05, 2.368, 11.379], [0.516, 7.077, 12.782], [10.15, 5.696, 7.356], [1.944, 7.777, 13.33], [1.544, 3.213, 7.661], [5.978, 0.838, 9.502], [6.539, 0.26, 5.738], [0.088, 8.867, 9.058], [5.784, 6.479, 8.721], [7.687, 3.846, 7.869], [4.573, 2.698, 7.981], [6.821, 5.306, 14.059], [4.765, 6.974, 9.895], [0.469, 8.68, 7.476], [9.09, 5.178, 6.23], [5.572, 7.748, 11.06], [5.279, 3.87, 8.896], [8.127, 5.572, 15.053], [10.352, 9.984, 6.7], [2.725, 2.156, 11.538], [8.544, 10.164, 12.542], [9.738, 0.863, 8.83], [0.366, 5.476, 12.542], [5.798, 6.813, 7.113], [8.741, 5.772, 10.242], [4.536, 1.378, 8.937], [9.944, 0.983, 7.23], [3.575, 8.362, 7.562], [9.179, 2.433, 14.645], [6.461, 5.6, 6.284], [2.421, 2.927, 14.12], [6.073, 9.755, 6.955], [4.549, 1.618, 13.214], [9.519, 5.755, 8.849], [6.605, 8.215, 6.803], [3.15, 3.108, 7.32], [6.627, 10.364, 8.371], [1.504, 2.949, 9.249], [10.481, 7.232, 6.958], [5.268, 1.203, 22.379], [7.311, 8.107, 16.171], [1.766, 7.924, 23.768], [1.763, 9.178, 22.185], [6.792, 8.386, 18.996], [7.015, 5.34, 22.668], [9.688, 1.925, 17.213], [1.768, 6.453, 22.381], [7.014, 3.965, 24.138], [8.762, 9.18, 22.186], [10.516, 5.342, 22.668], [5.268, 2.673, 23.77], [3.717, 7.784, 20.162], [1.657, 3.875, 20.071], [10.697, 1.125, 18.834], [10.558, 5.219, 20.469], [8.765, 6.456, 22.378], [8.718, 0.292, 18.756], [10.253, 2.655, 20.066], [1.769, 3.927, 22.188], [9.603, 7.703, 19.343], [6.855, -0.165, 20.634], [3.479, 6.363, 18.739], [1.969, 9.14, 19.992], [3.716, 1.262, 18.29], [3.518, 1.525, 24.196], [3.515, 3.966, 24.147], [1.88, 10.386, 18.339], [8.757, 4.092, 20.035], [10.511, 1.526, 24.196], [3.518, 6.777, 24.196], [7.104, 5.177, 20.596], [4.531, 2.345, 19.657], [5.449, 3.978, 20.073], [4.614, 9.678, 15.478], [7.015, 9.217, 24.144], [8.766, 1.208, 22.37], [5.266, 6.455, 22.377], [3.476, -0.108, 20.531], [10.513, 0.09, 22.669], [7.576, 1.82, 17.732], [7.014, 6.774, 24.195], [10.516, 6.776, 24.194], [5.272, 9.179, 22.183], [5.263, 3.928, 22.187], [3.515, 0.091, 22.668], [7.649, 0.422, 15.99], [7.232, 2.893, 19.426], [1.765, 1.203, 22.385], [5.25, 9.188, 20.042], [5.267, 7.924, 23.768], [10.666, 10.205, 20.418], [3.516, 9.217, 24.137], [8.766, 2.674, 23.764], [9.799, 0.564, 15.531], [1.96, 2.265, 18.986], [8.766, 3.932, 22.182], [7.02, 1.523, 24.193], [8.765, 7.925, 23.769], [10.514, 3.968, 24.14], [7.018, 0.088, 22.668], [3.486, 4.928, 20.526], [4.323, 7.333, 17.214], [10.602, 6.305, 18.391], [8.485, 9.227, 19.917], [10.227, 9.39, 16.464], [1.766, 2.676, 23.772], [3.144, 6.673, 13.066], [3.517, 5.338, 22.673], [10.511, 9.218, 24.141], [1.765, 7.706, 18.475], [5.725, 1.212, 17.372], [2.608, 8.998, 16.501], [0.967, 3.544, 16.161], [10.296, 6.194, 16.463], [6.497, 1.928, 14.654], [5.116, 5.128, 18.519], [7.496, 8.906, 12.518], [6.883, 3.812, 13.437], [1.837, 5.127, 18.514], [9.542, 4.085, 15.964], [4.487, 9.803, 18.262], [5.557, 5.556, 15.011], [3.726, 0.012, 11.712], [6.031, 9.574, 16.72], [6.426, 6.141, 16.916], [10.291, 4.649, 13.768], [1.571, 7.976, 14.867], [9.177, 4.728, 18.17], [9.45, 7.773, 15.158], [7.455, 3.316, 16.438], [8.877, 3.108, 12.539], [2.357, 9.079, 12.52]]}, "notes_on_the_results": {"known_limit": "Where our DFT code holds a lanthanide's 4f shell in the core, it uses pslibrary's PAW files with an added f projector. That projector was set by agreement with VASP, so a repeat in VASP isn't wholly independent. "}, "run_times": ["melt and quench of 2 cells with the learned potential PET-MAD, 64 runs (165 atoms): 2,221 to 6,675 s each on 4 vCPUs (AMD EPYC, Intel Xeon).", "r²SCAN relaxation in our DFT code, 128 runs (165 atoms): 161 to 1,222 s each on 16 vCPUs (AMD EPYC, Intel Xeon).", "HSE06 single point in our DFT code, 4 runs (165 atoms): 526 to 1,057 s each on 16 vCPUs (AMD EPYC, Intel Xeon)."]}